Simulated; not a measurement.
{"formula": "Rb2TlInCl4", "space_group": "P2/m", "property": "band gap", "method": {"name": "HSE06, without phonons or spin–orbit coupling, but for the values that name the coupling", "program": "dft", "known_error": "In our tests on 150 semiconductors to which it gave 1 to 4 eV, HSE06 missed the measured gap by 0.3 eV on average, and was up to about 1 eV too narrow in ionic ones."}, "notes": ["The change that spin–orbit coupling makes to the gap is from HSE06 made self-consistent with it.", "In our tests on five halides of Tl or Pb, HSE06's gap with the coupling was 0.4 to 1.0 eV narrower than the measured one.", "Coordinates of k are in the reciprocal axes of the conventional cell."], "values": {"band_gap_eV": 3.73, "gap_type": "indirect", "valence_top_at": "zone-boundary point k = (0, 0.5, 0.5)", "conduction_bottom_at": "zone-boundary point k = (0.5, 0, 0)", "least_direct_gap_eV": 3.85, "least_direct_gap_at": "zone-boundary point k = (0.5, 0, 0)", "band_gap_with_spin_orbit_eV": 3.63, "least_direct_gap_with_spin_orbit_eV": 3.75}, "structure": {"cell": {"a": 7.876, "b": 4.57, "c": 7.912, "beta": 109.58}, "sites": [["Rb", "1a", 0, 0, 0], ["Rb", "1f", 0, 0.5, 0.5], ["Tl", "1e", 0.5, 0.5, 0], ["In", "1g", 0.5, 0, 0.5], ["Cl", "2m", 0.2547, 0, 0.7508], ["Cl", "2n", 0.2551, 0.5, 0.2523]], "relaxed_in": "r²SCAN+rVV10", "starting_structure": "a calculated one from the Alexandria database"}, "ground_state": {"method": "r²SCAN+rVV10", "program": "dft", "energy_above_hull_meV_per_atom": 67, "band_gap_eV": 3.12, "band_gap_with_spin_orbit_eV": 3.02, "magnetic_order": "none"}, "run_times": {"this_property": ["HSE06 single point with band energies, 2 runs (8 atoms): 11 s (18 k-points, bands at 1 k-point) and 14 s (16 k-points, bands at 3 k-points) on 16 vCPUs (Intel Xeon).", "HSE06+SOC single point with band energies (8 atoms, 18 k-points, bands at 1 k-point): 58 s on 16 vCPUs (Intel Xeon).", "Together these used 22 vCPU-minutes."]}}